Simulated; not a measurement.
{"formula": "AgBiSnTe3", "space_group": "P2_1/m", "property": "point defect", "of": {"defect": "Bi vacancy"}, "method": {"name": "r²SCAN+rVV10 supercell at one k-point, searched from several starting structures in PBEsol, corrected for its size, and set against HSE06's band edges", "program": "VASP 6.6.1, with our DFT code for the band edges and the permittivity, and pydefect 0.10.1 for the correction"}, "notes": ["The remaining notes are on the crystal's structure and ground state.", "The ground state's two gaps alone don't show whether spin–orbit coupling has inverted the bands.", "r²SCAN+rVV10 puts Cu's and Ag's filled d levels too high, so such a compound's gap is typically 0.6 to 1.1 eV too narrow, and can close.", "With spin–orbit coupling a gap in r²SCAN+rVV10 is usually too narrow, unless the bands are inverted, so it needn't be nearer the real one than the gap without."], "caution": "Some of these results are doubtful; see the notes after them.", "values": {"stable_charges": null, "transition_levels": null, "formation_energy_with_fermi_level_at_valence_band_top_eV": null, "formation_energy_with_fermi_level_in_mid_gap_eV": null}, "structure": {"cell": {"a": 8.696, "b": 4.34, "c": 9.998, "beta": 101.58}, "sites": [["Ag", "2e", 0.0698, 0.25, 0.0822], ["Bi", "2e", 0.6797, 0.25, 0.6425], ["Sn", "2e", 0.1999, 0.25, 0.7872], ["Te", "2e", 0.0738, 0.25, 0.3644], ["Te", "2e", 0.5838, 0.25, 0.3352], ["Te", "2e", 0.729, 0.25, 0.9814]], "relaxed_in": "r²SCAN+rVV10", "starting_structure": "a calculated one from the Alexandria database"}, "ground_state": {"method": "r²SCAN+rVV10", "program": "our DFT code", "energy_above_hull_meV_per_atom": 58, "magnetic_order": "none"}, "notes_on_the_results": {"notes": ["By its imaginary polar vibration the perfect crystal would distort at 0 K, and these numbers are for the undistorted form.", "Charges from +1 to −3 were calculated, in a supercell of 48 atoms whose images lie 11.9 Å apart. There, at one mean-value k-point, away from Γ, VASP relaxed 39 defect structures with PBEsol, and then, with r²SCAN+rVV10, the best at each charge that the defect held. A relaxation stops, often at its first step in the second functional, once it is predicted to gain under 4 meV more in the first or 8 meV in the second, and that gain is counted. One that runs out of steps may have up to 50 meV left. The size correction (after Kumagai and Oba) uses a static permittivity taken as 51 to over 200 by axis. In our DFT code's perturbation theory with r²SCAN a polar vibration is imaginary, at 40i cm⁻¹, so the crystal has no static permittivity of its own, and that vibration is taken as real and very soft.", "The band edges are HSE06's, by our DFT code, 0.9 eV apart. Aligned by the mean electrostatic potential, HSE06's valence-band top lies 0.16 eV below r²SCAN+rVV10's, and its conduction-band bottom 0.09 eV above r²SCAN+rVV10's, whose gap is 0.64 eV with the supercell's settings. These values leave out spin–orbit coupling, which narrows the ground state's gap by 0.26 eV. Unless it is said below, a deep level stays put while those edges move, so its depth changes by that edge's shift.", "The defect's levels aren't settled, since at a charge of −3 the whole cell rearranged. Started from the same rearrangement, the perfect supercell gains nothing that matters in PBEsol, so the rearrangement is the defect's own, and reaches too far for this cell.", "The study goes on without counting those runs of the defect, so none of the numbers below is settled. That leaves no calculated state at a charge of −3, though one there may be stable. It may lie far lower, so any formation energy below may be far too high, and any charge beyond those that were calculated is a guess. As the Fermi level rises through the gap, the defect's charge goes from +1 to −1. (+1/−1) lies 0.37 eV above the valence-band top and 0.52 eV below the conduction-band bottom. It takes more than one electron at once (negative U), and there the charge 0 lies 0.34 eV higher.", "At a charge of −1, one Te atom nearby moves 1.1 Å towards the site, and then has 1 Te at 2.89 Å, 1 Sn at 3.01 Å and 1 Bi at 3.18 Å. At a charge of +1, one Te atom nearby moves 2.5 Å, into the empty site, and then has 4 Te at 2.93 to 3.31 Å and 1 Ag at 2.97 Å.", "Formation energy, not settled: 0.93 eV with the Fermi level in mid-gap (0.64 eV at the valence-band top and 0.48 eV at the conduction-band bottom), under the conditions of growth that favour the defect most, with a chemical potential, counted from the element at 0 K, of −0.32 eV for Bi, in equilibrium with elemental Ag, solid AgSnTe₂ (structure by analogy), solid Bi₂SnTe₄ from the Materials Project and solid Ag₂Te from the Materials Project. Under the conditions that favour it least, it costs 0.02 eV more. These energies put the crystal 58 meV per atom above its competing phases of other formulas, so it is taken as level with them, which narrows the chemical potentials' range or fixes them.", "At a charge of 0 the defect can capture a hole from the valence-band top, which frees 0.71 eV. Its luminescence isn't settled, since its levels aren't, so these numbers are only for information. The atoms then move, by 8.7 amu^½ Å in mass-weighted distance, and give 0.36 eV to phonons, so the emission peaks at 0.36 eV. Of that relaxation, 0.03 eV is the correction for the cell's size, mostly for the ions' polarisation beyond it. The motion and its forces are only those within the cell. By the forces that set off that motion, the phonons' mean energy is 6 meV, and so the Huang–Rhys factor is 57. That makes the band 0.11 eV wide at half its height in the cold, and 0.32 eV at 300 K. The two states' parabolas cross 0.09 eV up, which is the classical barrier to capture without light. Any error in HSE06's gap passes into these energies. This capture is at the level (+1/0), 0.71 eV above the valence-band top and 0.18 eV below the conduction-band bottom. That isn't among the levels above, since the state at a charge of 0 misses being stable by 0.34 eV where it comes nearest. In that state, with one unpaired electron and 61% of the atoms' spin on three Te, one Te atom nearby moves 2.2 Å towards the site, and then has 1 Ag at 2.90 Å, 4 Te at 3.05 to 3.45 Å and 1 Bi at 3.56 Å.", "At a charge of +1 and −1 at least one starting structure didn't settle, or rearranged the whole cell, and is left out. At a charge of −1 or above, the vacancy's holes can bond the anions around it in many ways. So further starting structures brought those anions together, or moved one towards the empty site. The most promising new structures, if any, were also relaxed in r²SCAN+rVV10, and count where it finds them clearly lower. A still lower one isn't ruled out.", "These further numbers aren't settled. A state at a charge of −3 isn't counted, since the whole cell rearranged. If it is counted, then by r²SCAN+rVV10's own states, at +1, 0, −1 and −3, (+1/−3) lies 0.27 eV above the valence-band top. The formation energy in mid-gap is then 0.40 eV, under the conditions of growth that favour the defect most.", "At a charge of +1 it has in effect become Te on Bi's site beside a vacancy of Te. No barrier to that change was calculated, so a plain vacancy may persist, with other levels. Only the nearest neighbours are listed, so longer bonds may be left out."], "on_the_method": {"known_error": "This sort of defect wasn't checked systematically, but donors' levels deeper than 0.1 eV were 0.4 eV from measured ones on average, and anion vacancies' 0.6 eV; formation energies were 0.5 eV off for Schottky and Frenkel pairs, nearly all in halides, and a like calculation of neutral oxygen vacancies was 0.8 eV off."}}, "run_times": {"this_property": ["Our DFT code, r²SCAN single point, 2 runs (12 atoms): 11 s (30 k-points) and 23 s (100 k-points) on 4 vCPUs (AMD EPYC).", "Our DFT code, r²SCAN single point with band energies, 4 runs (12 atoms, 72 k-points): from 11 s (bands at 30 k-points) to 20 s (bands at 75 k-points) on 16 vCPUs (AMD EPYC), summing to 62 s.", "Our DFT code, r²SCAN single point with band energies (12 atoms, 70 k-points, bands at 4 k-points): 29 s on 4 vCPUs (Intel Xeon).", "Our DFT code, HSE06 single point with band energies (12 atoms, 48 k-points, bands at 9 k-points): 7.4 min on 16 vCPUs (Intel Xeon).", "Our DFT code, HSE06 single point (12 atoms, 48 k-points): 2.7 min on 16 vCPUs (AMD EPYC).", "Our DFT code, r²SCAN DFPT Γ-point phonons, permittivity and Born charges with their ground state (12 atoms, 72 k-points, 288-point k-mesh for the density and further k-points of its own for the field's response): 8.5 min on 16 vCPUs (Intel Xeon).", "pydefect, finite-size charge corrections, 46 runs: 2 to 3 s each on 4 vCPUs (Intel Xeon), summing to 94 s.", "Its runs, timed or not, include those on the perfect crystal, and any on an element, but not those behind its hull of competing phases."]}}